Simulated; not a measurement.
{"formula": "Nb6MoPt", "space_group": "Pm-3", "property": "orbital make-up of the electronic states", "method": {"name": "r²SCAN, with Löwdin's projections of the states", "program": "our DFT code", "known_error": "In our tests on 61 crystals, our DFT code and VASP agreed within 0.05 eV on a centre and 1 point on a share nine times in ten, but another choice of orbitals often changes a share by 10 to 60% of itself, and typically moves a centre by 0.1 eV, or by 0.3 for an early metal's d and 0.7 for a metal's p."}, "notes": ["Our DFT code projects the states on free atoms' orbitals, made orthogonal by Löwdin's method, and our own script averages over energy, so counts and shares are approximate.", "A shell's centre is the mean energy of the middle 80% of its filled states, over all its element's atoms, and its marks are the means around their 10% and 90% points. Its count includes its share of the bonds, so a formally empty shell has one too.", "Energies are from the Fermi level, and states are counted down to −12 eV, or −17 for Nb 4d and Mo 4d. A shell may have gaps between its marks, so its centre is a mean and needn't be a level. Weight in a distant band can pull a mark far out, and the centre too.", "Densities of states are of both spins, and are converged to about 5%, except beside narrow peaks and in dips. Those at the Fermi level are averaged over about 0.1 eV, so beside a steep edge they take in its tail.", "The rest of the states lies in shells that aren't named, such as most elements' outer s, or in no orbital, as between the atoms. Most metals' empty p shells aren't projected on, so their neighbours' counts and shares take in part of that weight.", "These states are calculated without spin–orbit coupling, which would split Pt 5d."], "structure": {"cell": {"a": 5.19}, "sites": [["Nb", "6f", 0.2478, 0, 0.5], ["Mo", "1a", 0, 0, 0], ["Pt", "1b", 0.5, 0.5, 0.5]], "relaxed_in": "r²SCAN", "starting_structure": "a calculated one from the Alexandria database"}, "values": {"filled_shells": {"Nb 4d": {"electrons_per_atom": 4.2, "centre_eV": -2.01, "lower_mark_eV": -4.3, "upper_mark_eV": -0.5}, "Mo 4d": {"electrons_per_atom": 5.2, "centre_eV": -1.93, "lower_mark_eV": -3.4, "upper_mark_eV": -0.4}, "Pt 5d": {"electrons_per_atom": 8.7, "centre_eV": -4.26, "lower_mark_eV": -4.8, "upper_mark_eV": -2.3}}, "states_at_the_fermi_level_per_eV_per_atom": 1.0, "mean_states_per_eV_per_atom_in_ranges_from_the_fermi_level": {"−1.5 to 0 eV": 1.13, "−0.3 to 0 eV": 0.94, "0 to 0.3 eV": 0.91, "0 to 1.5 eV": 0.72}, "shares_at_the_fermi_level_percent": {"Nb 4d": 72, "Mo 4d": 10, "Pt 5d": 5, "the rest": 12}, "states_at_the_fermi_level_per_eV_per_atom_of_its_element": {"Nb 4d": 0.96, "Mo 4d": 0.84, "Pt 5d": 0.42}}, "ground_state": {"method": "r²SCAN", "program": "our DFT code", "energy_above_hull_meV_per_atom": 42, "magnetic_order": "none"}, "notes_on_the_results": {"notes": ["Within 1.5 eV of the Fermi level the density of states, per eV and atom and averaged over about 0.1 eV, is highest (1.43) at −0.80 eV. Within 1.5 eV of the Fermi level it is lowest (0.55) at +1.40 eV."]}, "run_times": {"this_property": ["Our DFT code, r²SCAN single point with density of states (8 atoms, 7×7×7 k-mesh, 13×13×13 k-mesh for the density of states): 32 s on 4 vCPUs (Intel Xeon)."]}}